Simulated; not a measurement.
{"formula": "Ca2CoSi", "space_group": "R3m", "property": "orbital make-up of the electronic states", "method": {"name": "r²SCAN+rVV10, with Löwdin's projections of the states", "program": "our DFT code", "known_error": "In our tests on 61 crystals, our DFT code and VASP agreed within 0.05 eV on a centre and 1 point on a share nine times in ten, but another choice of orbitals often changes a share by 10 to 60% of itself, and typically moves a centre by 0.1 eV, or by 0.3 for an early metal's d and 0.7 for a metal's p."}, "notes": ["Our DFT code projects the states on free atoms' orbitals, made orthogonal by Löwdin's method, and our own script averages over energy, so counts and shares are approximate.", "A shell's centre is the mean energy of the middle 80% of its filled states, over all its element's atoms, and its marks are the means around their 10% and 90% points. Its count includes its share of the bonds, so a formally empty shell has one too.", "Energies are from the Fermi level, and states are counted down to −12 eV, or −17 for Si 3p. A shell may have gaps between its marks, so its centre is a mean and needn't be a level. Weight in a distant band can pull a mark far out, and the centre too.", "Densities of states are of both spins, and are converged to about 5%, except beside narrow peaks and in dips. Those at the Fermi level are averaged over about 0.1 eV, so beside a steep edge they take in its tail.", "The rest of the states lies in shells that aren't named, such as most elements' outer s, or in no orbital, as between the atoms. Most metals' empty p shells aren't projected on, so their neighbours' counts and shares take in part of that weight.", "The empty d shell of Ca is projected on for the shares, and not for the counts.", "The d shell of Ca is wide enough to take in part of the neighbours' states, so its weight at the Fermi level can be too high.", "The remaining notes are on the crystal's structure and ground state.", "r²SCAN puts the magnetic metals Cr, Fe and Co too low in energy beside many of their compounds, so one that has been made can seem unstable, most of all where that element is among its competing phases."], "caution": "The crystal's structure or ground state is in some doubt; see the notes after the results.", "values": {"filled_shells": {"Co 3d": {"electrons_per_atom": 8.1, "centre_eV": -1.56, "lower_mark_eV": -3.0, "upper_mark_eV": -0.5}, "Si 3p": {"electrons_per_atom": 3.6, "centre_eV": -2.73, "lower_mark_eV": -4.1, "upper_mark_eV": -0.6}}, "states_at_the_fermi_level_per_eV_per_atom": 0.8, "mean_states_per_eV_per_atom_in_ranges_from_the_fermi_level": {"−1.5 to 0 eV": 1.03, "−0.3 to 0 eV": 1.02, "0 to 0.3 eV": 0.68, "0 to 1.5 eV": 0.72}, "shares_at_the_fermi_level_percent": {"Co 3d": 36, "Ca 3d": 24, "Si 3p": 20, "the rest": 21}, "states_at_the_fermi_level_per_eV_per_atom_of_its_element": {"Ca 3d": 0.38, "Co 3d": 1.14, "Si 3p": 0.63}}, "structure": {"cell": {"a": 3.949, "c": 22.751}, "sites": [["Ca", "3a", 0, 0, 0], ["Ca", "3a", 0, 0, 0.1737], ["Co", "3a", 0, 0, 0.4203], ["Si", "3a", 0, 0, 0.7536]], "relaxed_in": "r²SCAN+rVV10", "starting_structure": "a calculated one from the Alexandria database"}, "ground_state": {"method": "r²SCAN+rVV10", "program": "our DFT code", "energy_above_hull_meV_per_atom": 159, "magnetic_order": "antiferromagnetic"}, "notes_on_the_results": {"notes": ["Within 1.5 eV of the Fermi level the density of states, per eV and atom and averaged over about 0.1 eV, is highest (1.44) at the lower end of that range. Within 1.5 eV of the Fermi level it is lowest (0.62) at +1.30 eV.", "The remaining notes are on the crystal's structure and ground state.", "Only some starts reach its moments, and DFT often gives such a metal moments that the real one lacks, so this one's may not be real.", "In its magnetic order, a distortion strains the crystal by up to 0.3%, which is averaged out in the structure that is given."]}, "run_times": {"this_property": ["Our DFT code, r²SCAN+rVV10 single point with density of states, 2 runs (8 atoms, 270 k-points, 1,530-point k-mesh for the density of states, spin-polarised): 74 s to 1.7 min each on 16 vCPUs (AMD EPYC).", "Of these, the runs added for the analysis of the shells (methods run: r²SCAN+rVV10) used 20 vCPU-minutes.", "Of these, the runs added for the analysis of the Fermi level (methods run: r²SCAN+rVV10) used 27 vCPU-minutes.", "A calculation may also rest on runs that weren't added for it."]}}